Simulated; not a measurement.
{"formula": "Cr4SnSe8", "space_group": "F-43m", "property": "band gap", "method": {"name": "HSE06, without phonons or spin–orbit coupling", "program": "dft", "known_error": "In our tests HSE06 left no gap in two magnets that are measured to have one of about 1 eV or more."}, "notes": ["The calculation keeps the crystal's symmetry, so it could miss a gap that needs orbitals or charges to order, or atoms to pair.", "The remaining notes are on the crystal's structure and ground state.", "Without a U, r²SCAN can turn an insulating sulfide or selenide with moments into a metal, as r²SCAN did GaV₄S₈ in our tests, though most such metals had no gap in HSE06 either.", "r²SCAN can give a metal moments that are too large, or that the real one lacks, and can choose the wrong order."], "caution": "The crystal's structure or ground state is in some doubt; see the notes after the results.", "structure": {"cell": {"a": 10.675}, "sites": [["Cr", "16e", 0.3836, 0.3836, 0.3836], ["Sn", "4a", 0, 0, 0], ["Se", "16e", 0.1392, 0.1392, 0.1392], ["Se", "16e", 0.6156, 0.6156, 0.6156]], "relaxed_in": "r²SCAN", "starting_structure": "a calculated one, made by putting other elements into a structure from the Materials Project or the Crystallography Open Database and relaxing it with the learned potential PET-OMat"}, "values": {"band_gap_eV": 0.0}, "ground_state": {"method": "r²SCAN", "program": "dft", "energy_above_hull_meV_per_atom": 5, "band_gap_eV": 0.0, "band_gap_with_spin_orbit_eV": 0.0, "magnetic_order": "ferromagnetic", "kind_of_order_is_decided_in_this_method": false}, "notes_on_the_results": {"notes": ["The valence and conduction bands overlap, by at least 0.21 eV.", "It isn't counted as a half-metal in HSE06: the majority spin has a gap of 0.35 eV, but the Fermi level lies at or beyond its lower edge.", "The remaining notes are on the crystal's structure and ground state.", "The magnetic order is undecided, since the lowest states are too close to rank with confidence.", "Spin–orbit coupling takes the ground state's density of states at the Fermi level from 0.14 to 0.00 per eV per atom."]}, "run_times": {"this_property": ["HSE06 single point with band energies (13 atoms, 4×4×4 k-mesh, bands at 3 k-points, spin-polarised): 4.5 min on 16 vCPUs (AMD EPYC).", "HSE06 single point with band energies (13 atoms, 4×4×4 k-mesh, bands at 3 k-points, spin-polarised): 5.2 min on 32 vCPUs (AMD EPYC).", "PBEsol+U single point, 6 runs (13 atoms, 2×2×2 k-mesh, spin-polarised): 8 to 15 s each on 4 vCPUs (AMD EPYC), summing to 77 s.", "PBEsol+U search for the lowest filling of the orbitals (13 atoms, 2×2×2 k-mesh, spin-polarised, light settings): 7 s on 4 vCPUs (AMD EPYC).", "Together these used 4.1 vCPU-hours."]}}